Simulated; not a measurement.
{"title": "On bare rutile TiO₂(110), one Ti atom takes 3 hfac", "sort": "removal by an acid", "process": "A model of a step in thermal atomic layer etching. Materials and reagents are varied systematically, so this pair needn't be a known or workable etch.", "surface": "bare rutile TiO₂(110). The reacting atom is one of the top Ti atoms, chosen for its low coordination. It starts with 5 O as neighbours.", "notation": "Each energy is that of its equation's right side less the left, so it's negative where energy is released. What isn't in square brackets is a gas. hfac is hexafluoroacetylacetonate.", "series": [{"series": "On oxides, a metal atom takes 3 hfac", "what_changes": "the surface", "here": "bare rutile TiO₂(110)"}, {"series": "On the (110) face of a rutile dioxide, a metal atom takes 3 hfac", "what_changes": "the compound", "here": "TiO₂"}, {"series": "On bare rutile TiO₂(110), one Ti atom takes 3 of an anionic ligand", "what_changes": "the ligand", "here": "hfac"}, {"series": "On bare rutile TiO₂(110), one Ti atom takes one hfac after another", "what_changes": "their number", "here": 3}], "method": {"slab": "The slab was cut from the bulk crystal, with 3 trilayers, of which the lowest is held. Its back has split water, which stands in for the crystal below. For this record DFT relaxed all but the 54 held atoms of the slab's 126 (Ti₃₆H₁₂O₇₈), in a periodic cell of 10.97 by 10.97 Å at 72° (1.15 nm²) that is 30 Å high.", "dft": "Plane-wave PAW DFT in our DFT code, with a cutoff of 570 eV (around which the plane waves fade out), the Γ point alone, Gaussian smearing of 0.02 eV and a dipole correction. Each gas is one molecule in a box, at the same cutoff. Structures were converged on r²SCAN+rVV10's own forces, to 0.03 eV/Å unless a doubt says otherwise, by our optimiser, in which a learned potential only chooses the next point. Each energy is then a single point with a search for lower electronic states, magnetic ones included. The values in HSE06-D3(BJ), rev-vdW-DF2, RPBE and ωB97M-V are such single points on r²SCAN+rVV10's structures, and not those methods' own minima or saddles. RPBE has no dispersion term, so can put a state that dispersion binds, as it does a large adsorbed molecule, far too high.", "search": "Each changed surface was searched with the potential PET-MAD-S 1.6, learned from r²SCAN without spin, with D3(BJ) added, in 480 to 528 relaxations from random starts, short hot dynamics, ligands placed anew, hops of anions and hops of protons. Only forms in which every ligand is whole and bonded to the reacting atom, and no other metal atom has moved by over 1.6 Å, were counted. Those counts include a deeper search, from new starts and with more moves of anions, for the surface with 2 hfac on its Ti atom and 2 H on its O atoms and the surface with 3 hfac on its Ti atom and 3 H on its O atoms. Molecules' shapes and spins were searched with the learned potential OrbMol-v2. DFT relaxed the lowest one or few of each, and its own lowest is given. A lower form may exist."}, "known_errors": ["This sort missed our check against whether acetylacetone etches oxide powders continuously, a little or not at all, which tests only an order. Over 9 cases, the energy of an atom's whole removal from one flat face in r²SCAN+rVV10 put 7 of 20 like pairs (35%) in the measured order, where the mark was 75% and chance gives 50%. So these energies alone don't tell which oxides an acid etches. No other acid was tested. Split afterwards, 4 of 6 pairs of one valence were right, but only 3 of the other 14. The likely reason is that these energies lack the entropy of the gas that is used up, and so favour a metal that takes more ligands.", "A search with twice the effort and another seed led DFT to a form of one of the changed surfaces over 0.1 eV lower in 11 of 46 repeated cases (by up to 1.33 eV). Those repeats were made without any deeper search. On halides, slabs with 1.5 to 2.1 times the atoms changed 12 cases' energies by 0.076 eV on average (2.1% of their mean size), and by at most 0.22. VASP, on the same structures and where it found the same total moments, changed 26 cases' energies by 0.035 eV on average (1.3% of their mean size), and by at most 0.18. A finer k-mesh changed 24 cases' energies by 0.007 eV on average (0.2% of their mean size), and by at most 0.08.", "With two or more ligands on the atom, one search alone can miss a far lower form. ", "Molecules and crystals passed our check of the changes between like cases, against measured or tabulated enthalpies, which include the vibrations that these energies lack. r²SCAN+rVV10's mean errors, with their shares of the enthalpies' mean size, were 0.17 eV (5%) for 19 sublimations of halides, 0.10 eV (9%) for 13 gaseous dimers and adducts, 0.31 eV (33%) for 9 gas reactions that each exchange two to four F for Cl (half of it from InF₃ alone) and 0.33 eV (35%) for 4 reactions that form gaseous acetylacetonates. In the first two groups its values mostly lie above the enthalpies. On r²SCAN+rVV10's structures the four shares were 4, 8, 50 and 52% in HSE06-D3(BJ); 11, 10, 39 and 46% in rev-vdW-DF2; 43, 42, 41 and 53% in RPBE; 4, 5, 35 and 24% in ωB97M-V.", "Energies are electronic ones, extrapolated to no smearing, with no zero-point, thermal or entropy terms and no spin–orbit coupling. They hold for this slab and coverage, and the slab's size wasn't varied for this case.", "These are differences between minima. No barrier was calculated, nor any decomposition of the ligands, and each gas is the one written molecule, though some would condense or form larger ones."], "doubts": ["Some of these results are doubtful; see the notes after them."], "values": [{"quantity": "energy to take up the last ligand from its acid", "definition": "[the surface with 2 hfac on its Ti atom and 2 H on its O atoms] + Hhfac → [the surface with 3 hfac on its Ti atom and 3 H on its O atoms]", "eV": {"r²SCAN+rVV10": -0.87, "HSE06-D3(BJ)": -0.34, "rev-vdW-DF2": -0.44, "RPBE": 1.5, "ωB97M-V": -0.73}, "agreement": "The 4 methods with dispersion agree on the sign, and span 0.53 eV, or 61% of r²SCAN+rVV10's value. RPBE, without dispersion, has the opposite sign to r²SCAN+rVV10."}], "notes": ["In the search for the surface with 2 hfac on its Ti atom and 2 H on its O atoms, the learned potential met a form 0.77 eV below its own lowest, in which a ligand was no longer bonded to the reacting atom, and which DFT didn't calculate. That form was passed over, so the state may be metastable.", "In the search for the surface with 3 hfac on its Ti atom and 3 H on its O atoms, the learned potential met a form 1.35 eV below its own lowest, in which a ligand was no longer bonded to the reacting atom, and which DFT didn't calculate. That form was passed over, so the state may be metastable.", "With 3 hfac, the Ti atom has moved 2.3 Å from its site, and is already partly removed."], "states": {"about": "All of these are r²SCAN+rVV10's, unless a key names another method. An atom's number is its place in the cell, and a bonded neighbour is any atom within about 1.3 times the sum of the covalent radii. A slab's gap and edges are those of the whole thin slab at its k-points, surface states and underside included, so they aren't the material's own. The dipole is the whole cell's, and is positive where its positive end is on top. Numbers differ from state to state. Positions are those of the reacting atom, its ligands and their bonded neighbours, or of the atoms around a vacancy, with the vacuum along +z.", "each": [{"state": "the starting surface", "formula": "Ti₃₆H₁₂O₇₈", "bonded_neighbours_Å": {"Ti98": "O86 1.79, O110 1.94, O109 1.94, O119 1.94, O118 1.94"}, "bonds_that_tie_it_to_the_surface_Å": {"Ti98": [1.79, 1.94, 1.94, 1.94, 1.94]}, "bader_charges_e": {"Ti98": 2.33}, "gap_eV": {"r²SCAN+rVV10": 2.27, "HSE06-D3(BJ)": 3.43}, "band_edges_from_the_vacuum_eV": {"r²SCAN+rVV10": {"highest_filled": -7.53, "lowest_empty": -5.26}, "HSE06-D3(BJ)": {"highest_filled": -8.27, "lowest_empty": -4.84}}, "dipole_e_Å": -0.52, "positions_Å": "O86 2.40 1.74 12.84; Ti98 2.40 1.73 14.64; O109 0.49 1.84 14.97; O110 2.87 3.58 14.97; O118 1.93 -0.13 14.95; O119 4.31 1.62 14.95"}, {"state": "the surface with 2 hfac on its Ti atom and 2 H on its O atoms", "formula": "Ti₃₆C₁₀H₁₆O₈₂F₁₂", "other_starts_relaxed_by_dft_lie_higher_by_eV": [0.0, 0.21], "bonded_neighbours_Å": {"Ti98": "O118 1.93, O110 1.93, O119 2.00, O109 2.01, O155 2.05, O127 2.06", "H141": "O124 0.97", "H142": "O123 0.97"}, "bonds_that_tie_it_to_the_surface_Å": {"Ti98": [1.93, 1.93, 2.0, 2.01]}, "ligands'_bonds_to_metal_atoms_Å": ["hfac: O127–Ti98 2.06, O139–Ti99 2.10", "hfac: O143–Ti97 2.10, O155–Ti98 2.05"], "rise_from_its_starting_place_Å": 0.91, "bader_charges_e": {"Ti98": 2.38, "O127": -1.19, "O139": -1.25, "O143": -1.25, "O155": -1.19, "sum over the ligands": -1.43}, "gap_eV": {"r²SCAN+rVV10": 2.15, "HSE06-D3(BJ)": 3.07}, "dipole_e_Å": -0.25}, {"state": "the surface with 3 hfac on its Ti atom and 3 H on its O atoms", "formula": "Ti₃₆C₁₅H₁₈O₈₄F₁₈", "other_starts_relaxed_by_dft_lie_higher_by_eV": [0.07, 0.13], "bonded_neighbours_Å": {"Ti98": "O125 1.89, O118 1.90, O119 1.93, O170 1.96, O144 2.05, O127 2.05", "H141": "O124 0.98", "H142": "O123 0.97", "H143": "O109 0.98"}, "bonds_that_tie_it_to_the_surface_Å": {"Ti98": [1.89, 1.9, 1.93]}, "ligands'_bonds_to_metal_atoms_Å": ["hfac: O127–Ti98 2.05, F138–Ti100 2.36, O139–Ti99 2.04", "hfac: O144–Ti98 2.05", "hfac: O158–Ti97 2.02, O170–Ti98 1.96"], "rise_from_its_starting_place_Å": 1.86, "bader_charges_e": {"Ti98": 2.37, "O127": -1.22, "O139": -1.21, "O144": -1.21, "O156": -1.19, "O158": -1.22, "O170": -1.2, "sum over the ligands": -2.08}, "gap_eV": {"r²SCAN+rVV10": 1.78, "HSE06-D3(BJ)": 2.65}, "band_edges_from_the_vacuum_eV": {"r²SCAN+rVV10": {"highest_filled": -6.9, "lowest_empty": -5.12}, "HSE06-D3(BJ)": {"highest_filled": -7.39, "lowest_empty": -4.74}}, "dipole_e_Å": -0.41, "positions_Å": "Ti97 0.02 -0.02 14.77; Ti98 3.10 0.63 16.50; Ti99 4.62 3.43 14.88; Ti100 7.13 5.19 14.61; O109 0.37 1.93 14.67; O118 1.95 -0.17 15.21; O119 4.25 1.56 15.26; O123 -0.44 -4.23 16.11; O124 1.91 -2.68 16.05; O125 4.27 -0.80 16.07; O127 4.04 1.44 18.14; C128 4.65 1.92 19.11; C129 4.42 1.31 20.52; F130 3.39 0.46 20.53; F131 5.52 0.66 20.93; F132 4.17 2.27 21.41; C133 5.55 2.97 19.06; C134 5.72 3.71 17.90; C135 6.89 4.71 17.99; F136 8.06 4.08 18.03; F137 6.79 5.46 19.09; F138 6.90 5.55 16.93; O139 5.02 3.67 16.87; H140 6.11 3.23 19.94; H141 1.40 -2.24 16.76; H142 -0.62 -3.65 16.87; H143 1.19 2.10 14.17; O144 2.50 -0.71 17.93; C145 2.91 -1.60 18.74; C146 4.43 -1.87 18.90; F147 4.80 -2.82 18.01; F148 5.21 -0.81 18.68; F149 4.71 -2.33 20.12; C150 2.08 -2.43 19.47; C151 0.74 -2.69 19.12; C152 -0.04 -3.57 20.12; F153 -0.10 -2.98 21.33; F154 -1.29 -3.79 19.71; F155 0.56 -4.76 20.28; O156 0.16 -2.36 18.07; H157 2.50 -2.99 20.29; O158 -0.25 0.11 16.77; C159 -0.69 0.60 17.83; C160 -1.96 -0.06 18.43; F161 -1.67 -0.65 19.60; F162 -2.47 -0.99 17.61; F163 -2.90 0.86 18.67; C164 -0.15 1.69 18.51; C165 1.01 2.30 18.06; C166 1.47 3.55 18.82; F167 1.98 3.17 20.01; F168 0.46 4.39 19.06; F169 2.43 4.20 18.16; O170 1.75 1.90 17.12; H171 -0.67 2.10 19.36"}, {"state": "Hhfac", "formula": "C₅H₂O₂F₆", "bonded_neighbours_Å": {"H1": "O14 1.01"}, "bader_charges_e": {"H1": 0.65, "O14": -1.16}}]}, "notes_on_the_results": {"doubts": ["Binding on this face swings with the number of layers. On the bare slab, split water is bound about 0.1 eV (8%) more strongly than the mean for six and seven layers, and NH₃ within 2% of it. The slab's highest filled level lies in its lower half, about 0.3 eV inside the upper half's gap.", "In the surface with 3 hfac on its Ti atom and 3 H on its O atoms the ligands come within 2.5 Å of their periodic images, so its energy is that of a crowded layer."]}, "run_times": ["r²SCAN+rVV10 relaxation in our DFT code, with the learned potential PET-MAD choosing the steps, 8 runs (126 to 171 atoms): 57 to 169 s each on 16 vCPUs (AMD EPYC, Intel Xeon).", "r²SCAN+rVV10 single point in our DFT code, with a search for lower electronic states, 8 runs (126 to 171 atoms): 87 to 702 s each on 16 vCPUs (AMD EPYC, Intel Xeon).", "search for low forms with the learned potential PET-MAD and D3(BJ), 7 runs (129 to 171 atoms): 2,153 to 6,318 s each on 16 vCPUs (AMD EPYC, Intel Xeon).", "search for low forms with the learned potential PET-MAD and D3(BJ) (126 atoms): 2,694 s on 32 vCPUs (AMD EPYC).", "rev-vdW-DF2 single point in our DFT code, with a search for lower electronic states, 3 runs (126 to 171 atoms): 41 to 186 s each on 16 vCPUs (AMD EPYC, Intel Xeon).", "RPBE single point in our DFT code, with a search for lower electronic states, 3 runs (126 to 171 atoms): 26 to 141 s each on 16 vCPUs (AMD EPYC, Intel Xeon).", "HSE06-D3(BJ) single point in our DFT code, with a search for lower electronic states (126 atoms): 19 s on one H200.", "ωB97M-V single point in our DFT code, with a search for lower electronic states (126 atoms): 35 s on one H100.", "HSE06-D3(BJ) single point in our DFT code, with a search for lower electronic states, 2 runs (156 to 171 atoms): 628 to 1,080 s each on 16 vCPUs (AMD EPYC 9755, Intel Xeon).", "ωB97M-V single point in our DFT code, with a search for lower electronic states, 2 runs (156 to 171 atoms): 1,773 to 1,995 s each on 16 vCPUs (AMD EPYC, Intel Xeon).", "search for a molecule's low forms with the learned potential OrbMol-v2 (15 atoms): 82 s on 8 vCPUs (AMD EPYC).", "r²SCAN+rVV10 relaxation of a molecule in our DFT code, with the learned potential OrbMol-v2 choosing the steps (15 atoms): 27 s on 16 vCPUs (AMD EPYC).", "r²SCAN+rVV10 single point of a molecule in our DFT code, with a search for lower electronic states (15 atoms): 29 s on 16 vCPUs (AMD EPYC).", "rev-vdW-DF2 single point of a molecule in our DFT code, with a search for lower electronic states (15 atoms): 20 s on 16 vCPUs (AMD EPYC).", "RPBE single point of a molecule in our DFT code, with a search for lower electronic states (15 atoms): 13 s on 16 vCPUs (AMD EPYC).", "HSE06-D3(BJ) single point of a molecule in our DFT code, with a search for lower electronic states (15 atoms): 19 s on one H200.", "ωB97M-V single point of a molecule in our DFT code, with a search for lower electronic states (15 atoms): 22 s on one H200."]}